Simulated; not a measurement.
{"formula": "Ag2HgSnTeSe3", "space_group": "Cm", "property": "point defect", "of": {"defect": "Se vacancy", "site": ["Se", "2a", 0.8391, 0, 0.7203]}, "method": {"name": "r²SCAN+rVV10 supercell at one k-point, searched from several starting structures in PBEsol, corrected for its size, and set against HSE06's band edges", "program": "VASP 6.6.1, with our DFT code for the band edges and the permittivity, and pydefect 0.10.1 for the correction", "known_error": "Seven anion vacancies' levels were 0.6 eV from measured ones on average; formation energies were 0.5 eV off for Schottky and Frenkel pairs, nearly all in halides, and a like calculation of neutral oxygen vacancies was 0.8 eV off; those tests had no host whose gap r²SCAN closes."}, "notes": ["The remaining notes are on the crystal's structure and ground state.", "r²SCAN+rVV10 puts Cu's and Ag's filled d levels too high, so such a compound's gap is typically 0.6 to 1.1 eV too narrow, and can close."], "caution": "Some of these results are doubtful; see the notes after them.", "structure": {"cell": {"a": 8.707, "b": 8.533, "c": 7.527, "beta": 124.39}, "sites": [["Ag", "4b", 0, 0.227, 0], ["Hg", "2a", 0.4573, 0, 0.4825], ["Sn", "2a", 0.9608, 0, 0.482], ["Te", "2a", 0.3457, 0, 0.7621], ["Se", "2a", 0.8391, 0, 0.7203], ["Se", "4b", 0.3599, 0.2592, 0.2341]], "relaxed_in": "r²SCAN+rVV10", "starting_structure": "a calculated one from the Open Quantum Materials Database"}, "values": {"host_band_gap_eV": 0.28, "stable_charges": [0], "further_charges_may_be_stable": true, "transition_levels": [], "formation_energy_with_fermi_level_at_valence_band_top_eV": {"0": 1.19}, "formation_energy_with_fermi_level_in_mid_gap_eV": 1.19, "growth_for_these_energies": {"favours_the_defect": "most", "chemical_potentials_from_elements_at_0_K_eV": {"Se": -0.23}, "in_equilibrium_with": ["the phases into which the crystal would decompose, in its place", "solid Ag₂Te from the Materials Project", "solid HgSe from the Materials Project", "solid SnSe₂ from the Materials Project", "solid HgTe from the Materials Project", "solid AgSnSe₂ from the Materials Project"]}, "opposite_growth": {"chemical_potentials_from_elements_at_0_K_eV": {"Se": -0.14}, "in_equilibrium_with": ["the phases into which the crystal would decompose, in its place", "elemental Te", "solid Ag₂Te from the Materials Project", "solid SnSe₂ from the Materials Project", "solid Ag₈SnSe₆ from the Materials Project"], "adds_to_formation_energy_eV": 0.09}}, "ground_state": {"method": "r²SCAN+rVV10", "program": "our DFT code", "energy_above_hull_meV_per_atom": 33, "magnetic_order": "none"}, "notes_on_the_results": {"notes": ["Charges from +2 to 0 were calculated, in a supercell of 48 atoms whose images lie 11.4 Å apart. There, at one mean-value k-point, away from Γ, VASP relaxed seven defect structures with PBEsol, and then, with r²SCAN+rVV10, the best at each charge that the defect held. A relaxation stops, often at its first step in the second functional, once it is predicted to gain under 4 meV more in the first or 8 meV in the second, and that gain is counted. One that runs out of steps may have up to 50 meV left. The size correction (after Kumagai and Oba) uses a static permittivity taken as 12.6 to 17.0 by axis. In our DFT code's perturbation theory with r²SCAN a polar vibration is too near zero in frequency to fix the permittivity, and that vibration is taken as real and very soft. That functional gives this crystal next to no gap, so the permittivity is a rough one, from a coarse k-mesh that avoids the points of high symmetry. Of two sites it is on the one that is lowest at a charge of +2, by 0.03 eV in PBEsol. Its other charges were started only there, and on another site its levels may differ.", "Aligned by the mean electrostatic potential, HSE06's valence-band top lies 0.28 eV below r²SCAN+rVV10's, and its conduction-band bottom 0.02 eV below r²SCAN+rVV10's, whose gap is 0.02 eV with the supercell's settings. Since its bands meet or nearly do, r²SCAN+rVV10's edges needn't be the same states as HSE06's, so whatever rests on them is rough. Spin–orbit coupling is left out, and may narrow that gap by up to a few tenths of an eV. Unless it is said below, a deep level stays put while those edges move, so its depth changes by that edge's shift.", "The defect is neutral at every Fermi level, with no level in the gap.", "At a charge of 0, its nearest Sn (at first 2.55 Å away) moves about 0.6 Å inwards, its 2 nearest Ag (at first 2.61 Å away) move about 0.75 Å outwards, and its nearest Hg (at first 2.74 Å away) moves about 0.5 Å outwards.", "These energies put the crystal 33 meV per atom above its competing phases of other formulas, so it is taken as level with them, which narrows the chemical potentials' range or fixes them.", "No run was made at a negative charge, since the search stops where PBEsol shows no level of the defect's own for more electrons, so such a state isn't ruled out."]}, "run_times": {"this_property": ["Our DFT code, r²SCAN single point, 2 runs (8 atoms): 8 s (45 k-points) and 22 s (180 k-points) on 4 vCPUs (AMD EPYC).", "Our DFT code, r²SCAN single point (8 atoms, 384 k-points): 22 s on 16 vCPUs (AMD EPYC).", "Our DFT code, r²SCAN single point with band energies (8 atoms, 200 k-points, bands at 304 k-points): 27 s on 16 vCPUs (AMD EPYC).", "Our DFT code, r²SCAN single point with band energies, 2 runs (8 atoms): 26 s (75 k-points, bands at 4 k-points) and 29 s (200 k-points, bands at 16 k-points) on 4 vCPUs (AMD EPYC).", "Our DFT code, HSE06 single point with band energies, 3 runs (8 atoms, 75 k-points): from 2.9 min (bands at 5 k-points) to 4.5 min (bands at 3 k-points) on 16 vCPUs (AMD EPYC), summing to 10 min.", "Our DFT code, HSE06 single point (8 atoms, 75 k-points): 1.7 min on 16 vCPUs (AMD EPYC).", "Our DFT code, r²SCAN DFPT permittivity and Born charges with their ground state (8 atoms, 32 k-points): 3.0 min on 16 vCPUs (AMD EPYC).", "Our DFT code, r²SCAN DFPT Γ-point phonons with their ground state (8 atoms, 32 k-points): 13 min on 16 vCPUs (AMD EPYC).", "pydefect, finite-size charge corrections, 4 runs: 2 to 3 s each on 4 vCPUs (Intel Xeon), summing to 10 s.", "Its runs, timed or not, include those on the perfect crystal, and any on an element, but not those behind its hull of competing phases."]}}